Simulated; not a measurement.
{"formula": "Fe2Pt2Cu", "space_group": "C2/m", "property": "electric field gradients and quadrupole couplings", "method": {"name": "r²SCAN", "program": "dft", "known_error": "These runs use the DFT code's usual PAW data, as the ground state did."}, "notes": ["The gradients are for atoms at rest. Vzz is the tensor's principal value of largest size. A coupling is the size of eQVzz/h, for the isotope's tabulated quadrupole moment Q (Stone, IAEA, INDC(NDS)-0833, 2021).", "Spin–orbit coupling is left out, which can move the gradients at and beside Pt. In our tests it moved some heavy elements' by next to nothing, and Bi's in Bi₂Se₃ by over half.", "We haven't compared a gradient at Pt with measurement, so the known error doesn't cover it.", "The gradients are those of the magnetic state, whose order, uneven filling of the orbitals or slight distortion can give a site a gradient or an asymmetry that the structure's symmetry forbids. Where it makes a site's atoms differ, the largest is given. An NQR line leaves out the hyperfine field of that order, which would split it.", "The remaining notes are on the crystal's structure and ground state.", "r²SCAN puts the magnetic metals Cr, Fe and Co too low in energy beside many of their compounds, so one that has been made can seem unstable, most of all where that element is among its competing phases.", "r²SCAN can give a metal moments that are too large, or that the real one lacks, and can choose the wrong order."], "caution": "Some of these results are doubtful; see the notes after them.", "structure": {"cell": {"a": 8.238, "b": 3.842, "c": 6.017, "beta": 134.49}, "sites": [["Fe", "4i", 0.1993, 0, 0.6168], ["Pt", "4i", 0.4155, 0, 0.2078], ["Cu", "2a", 0, 0, 0]], "relaxed_in": "r²SCAN", "starting_structure": "a calculated one from the Alexandria database"}, "values": {"sites": {"Fe": {"Vzz_1e21_V_per_m2": -3.38, "asymmetry": 0.01}, "Pt": {"Vzz_1e21_V_per_m2": -5.86, "asymmetry": 0.41, "Vzz_axis": "along its bonds to Fe and Pt"}, "Cu": {"Vzz_1e21_V_per_m2": 3.38, "asymmetry": 0.08, "isotope": "63Cu", "quadrupole_coupling_size_MHz": 18.0, "highest_NQR_line_MHz": 8.99}}}, "ground_state": {"method": "r²SCAN", "program": "dft", "energy_above_hull_meV_per_atom": 54, "magnetic_order": "ferromagnetic"}, "notes_on_the_results": {"notes": ["By Löwdin's projections in the DFT code, Pt's d orbitals hold 9.10 electrons, and dxy + dx²−y² − (dxz + dyz)/2 − dz² is 0.00, with z along the axis of Vzz. These counts move charge from anions to cations, so they compare only between sites with like neighbours, and to about 0.03 electron. A positive imbalance makes Vzz more positive, but uneven p orbitals, which aren't counted, often outweigh it.", "The gradient at Pt is what is left of large parts that cancel.", "At Fe and Cu, a coarser mesh of k-points may change the gradient by up to a quarter, or by 0.04 × 10²¹ V/m² where it is small."]}, "run_times": {"this_property": ["r²SCAN single point with electric field gradients (5 atoms, 6,000 k-points, spin-polarised): 2.5 min on 16 vCPUs (Intel Xeon).", "r²SCAN single point with electric field gradients on a coarser k-mesh as a check (5 atoms, 2,808 k-points, spin-polarised): 98 s on 16 vCPUs (Intel Xeon).", "r²SCAN single point (5 atoms, 1,296 k-points, spin-polarised): 45 s on 16 vCPUs (Intel Xeon).", "Together these used 78 vCPU-minutes."]}}